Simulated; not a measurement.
{"formula": "CaMgAuAl", "space_group": "Cmc2_1", "property": "Mössbauer parameters", "of": {"nucleus": "197Au"}, "method": {"name": "r²SCAN", "program": "dft", "known_error": "Those of linear gold(I) were 11 to 38% too small, and those of square-planar gold(III) up to 1.9 mm/s off, most of all where the measured one is near zero."}, "notes": ["Spin–orbit coupling is left out, which can move the gradients at and beside Au. In our tests it moved some heavy elements' by next to nothing, and Bi's in Bi₂Se₃ by over half.", "The line was fitted to shifts from −1.47 to +2.45 mm/s, so one outside that range may be further off."], "structure": {"cell": {"a": 4.398, "b": 10.447, "c": 7.601}, "sites": [["Ca", "4a", 0, 0.0632, 0], ["Mg", "4a", 0, 0.3539, 0.1845], ["Au", "4a", 0, 0.2208, 0.4891], ["Al", "4a", 0, 0.3424, 0.7961]], "relaxed_in": "r²SCAN", "starting_structure": "a calculated one from the Open Quantum Materials Database"}, "values": {"sites": {"Au": {"isomer_shift_mm_per_s": null, "quadrupole_splitting_mm_per_s": 2.42, "Vzz_1e21_V_per_m2": 22.7, "asymmetry": 0.17, "Vzz_axis": "at 79° to its shortest bond (to Al)"}}}, "ground_state": {"method": "r²SCAN", "program": "dft", "energy_above_hull_meV_per_atom": 12, "magnetic_order": "none"}, "notes_on_the_results": {"notes": ["The parameters are for atoms at rest. Velocities are for the γ ray of 77.3 keV. The splitting has the sign of eQVzz, for the ground level's tabulated quadrupole moment Q of +547 mb (Stone, IAEA, INDC(NDS)-0833, 2021).", "At Au the isomer shift comes out as +5.46 mm/s.", "By Löwdin's projections in the DFT code, Au's d orbitals hold 9.66 electrons, and dxy + dx²−y² − (dxz + dyz)/2 − dz² is −0.03, with z along the axis of Vzz. These counts move charge from anions to cations, so they compare only between sites with like neighbours, and to about 0.03 electron. A positive imbalance makes Vzz more positive, but uneven p orbitals, which aren't counted, often outweigh it.", "The isomer shift is against a source in Pt, from the density at the nucleus by a straight line that is fitted to the measured shifts of 12 sites. It misses those by nearly a fifth of their range, so the shift isn't given as a value."]}, "run_times": {"this_property": ["r²SCAN single point with electric field gradients (8 atoms, 2,240 k-points): 94 s on 4 vCPUs (Intel Xeon).", "r²SCAN single point with electric field gradients on a coarser k-mesh as a check (8 atoms, 1,080 k-points): 1.9 min on 4 vCPUs (Intel Xeon).", "r²SCAN single point (8 atoms, 540 k-points): 34 s on 4 vCPUs (AMD EPYC).", "Together these used 16 vCPU-minutes."]}}